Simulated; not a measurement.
{"formula": "Cs2ZnGe3Te8", "space_group": "P2_12_12_1", "property": "an insulator's band gap by Slater's half-occupation idea, a semilocal stand-in for GW", "method": {"name": "the DFT-1/2 method, starting from the crystal as relaxed in r²SCAN+rVV10", "program": "VASP 6.6.1; Quantum ESPRESSO 7.5 for the free atoms' tabulated potentials", "run_in": "PBEsol-1/2", "in_general": "Ferreira, Marques and Teles's method (2008) adds to PBEsol the change in an atom's potential on losing half an electron, cut off to give the widest gap. It is self-consistent, without spin–orbit coupling. Against Tran and Blaha's measured gaps (2017), ours average 0.3 eV too wide for 32 semiconductors (at worst 1.0), and too narrow for five wide-gap oxides (0.5), seven wide-gap halides (1.0), and copper(I) oxide and halides (0.9). Quantum ESPRESSO's atomic code gives that change in the potential, and VASP the levels. Our own scripts trim the change, add it to the PAW data, choose the shells and radii, and find the band edges.", "caveats": ["Its base functional and its rule for d shells were kept here partly because the alternatives overshot measured gaps further, and this crystal may have been among those compared."]}, "caution": "Some of these results are doubtful; see the notes after them.", "structure": {"cell": {"a": 8.167, "b": 13.139, "c": 18.851}, "sites": [["Cs", "4a", 0.2468, 0.1125, 0.4496], ["Cs", "4a", 0.2441, 0.8185, 0.3498], ["Zn", "4a", 0.0108, 0.0013, 0.1546], ["Ge", "4a", 0.0025, 0.5132, 0.8475], ["Ge", "4a", 0.2345, 0.5695, 0.5183], ["Ge", "4a", 0.2429, 0.5585, 0.1755], ["Te", "4a", 0.0082, 0.8827, 0.5462], ["Te", "4a", 0.0128, 0.8873, 0.7615], ["Te", "4a", 0.021, 0.1212, 0.2679], ["Te", "4a", 0.0307, 0.1238, 0.0428], ["Te", "4a", 0.238, 0.3732, 0.5445], ["Te", "4a", 0.2403, 0.3745, 0.3427], ["Te", "4a", 0.2454, 0.1335, 0.6527], ["Te", "4a", 0.2489, 0.3625, 0.1494]], "relaxed_in": "r²SCAN+rVV10", "starting_structure": "a measured one from the Crystallography Open Database"}, "values": {"band_gap_in_PBEsol-1/2_in_eV": 0.95, "excess_of_the_least_direct_gap_over_the_band_gap_in_PBEsol-1/2_in_eV": 0.01}, "notes_on_the_results": {"notes": ["Band gap in PBEsol-1/2, by VASP, on the structure that r²SCAN+rVV10 gave: 0.95 eV, indirect, from Γ to a point near k = (0, 0.37, 0). At their nearest, the two edges' k-points lie 0.18 Å⁻¹ apart. The least direct gap is 0.96 eV, at a point near k = (0, 0.31, 0). Here k is in the reciprocal axes of the conventional cell.", "In plain PBEsol, the valence top's projection on the atoms' orbitals is 95% Te p. Half an electron was taken from Te 5p.", "The radius was scanned on a coarser k-mesh, where plain PBEsol gives a gap of 0.46 eV. With Te 5p's potential cut off at 1.81, 2.12 and 2.47 Å, the gap is 0.88, 0.95 and 0.83 eV, so 2.07 Å was taken, at the peak of a curve through those.", "With the correction, the projection is 93% Te p at the valence top, and 57% Te p and 31% Ge s at the conduction bottom. Both edges have much Te p in them. The correction lowers all of a shell's orbitals alike, so the method is unreliable for such a gap.", "Band gap in r²SCAN+rVV10 itself, by our DFT code in the ground state: 0.72 eV, indirect, from Γ to a point near k = (0, 0.33, 0)."], "on_the_method": {"caveats": ["With the correction, the projection is 93% Te p at the valence top, and 57% Te p and 31% Ge s at the conduction bottom. Both edges have much Te p in them. The correction lowers all of a shell's orbitals alike, so the method is unreliable for such a gap."]}}, "run_times": {"this_calculation": ["VASP, PBEsol-1/2 ground state and band-edge search, with the coarser runs that choose the correction (56 atoms, 12 k-points): 84 min on 60 vCPUs (Intel Xeon)."]}}